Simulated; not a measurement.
{"material": "amorphous Ti₄₀La₃₄Al₂₆ oxide", "nominal_atomic_percent": {"Al": 9.63, "La": 12.59, "O": 62.96, "Ti": 14.81}, "how_its_cells_were_made": "The learned potential PET-MAD-S 1.6 cooled 6 melts of about 99 atoms (starting temperature 3500 to 4200 K) at 78 to 92 K/ps, with its pressure corrected to DFT's, to 45% of their starting temperature, and then to 300 K in a few ps. VASP, in r²SCAN+rVV10 without spin, then relaxed each glass's atoms and volume at 0 K. Springs kept the hot anions from pairing. So fast a quench leaves more disorder than a real glass has, and the composition may really crystallise or unmix.", "cell": "Number 3 of 6. One cell's values scatter about the glass's.", "atoms_in_the_cell": {"Al": 10, "La": 12, "O": 61, "Ti": 14}, "structure": {"method": "A learned potential's quench, last relaxed in r²SCAN+rVV10 by our DFT code.", "cubic_cell_side_angstrom": 10.689, "positions_angstrom": {"Al": [[10.0, 7.15, 8.81], [9.92, 5.36, 3.5], [6.31, 7.02, 10.31], [5.29, 7.22, 7.22], [1.91, 2.48, 10.56], [9.71, 5.35, 6.22], [9.5, 2.26, 10.68], [7.66, 3.55, 2.21], [9.88, 9.71, 10.5], [9.16, 0.37, 5.56]], "La": [[2.03, 6.45, 5.92], [2.69, 6.15, 9.47], [7.57, 9.49, 7.95], [7.4, 4.33, 8.54], [3.81, 9.67, 5.36], [4.97, 4.59, 5.27], [1.19, 2.12, 4.78], [3.99, 9.58, 9.25], [1.89, 10.58, 1.66], [10.15, 8.56, 3.83], [4.2, 6.87, 2.14], [4.71, 1.81, 2.92]], "O": [[10.68, 6.56, 10.37], [3.62, 7.65, 7.86], [0.17, 0.28, 3.16], [5.54, 0.67, 4.81], [9.02, 8.5, 9.5], [6.87, 3.12, 3.73], [7.75, 0.78, 6.55], [10.33, 6.66, 2.21], [5.18, 10.48, 7.29], [9.22, 3.64, 7.17], [4.17, 4.14, 1.86], [3.4, 4.82, 7.27], [6.25, 8.1, 1.02], [9.39, 4.08, 10.51], [0.81, 5.13, 8.52], [2.25, 10.27, 7.54], [6.57, 8.19, 6.26], [0.62, 4.36, 6.1], [10.51, 10.39, 8.81], [6.67, 3.11, 6.41], [5.3, 3.25, 8.99], [4.41, 7.23, 5.49], [5.99, 5.61, 7.14], [3.08, 8.06, 0.21], [8.82, 9.5, 1.5], [8.71, 4.76, 4.85], [5.92, 6.03, 3.69], [8.61, 5.0, 2.28], [9.08, 6.25, 7.61], [6.59, 3.45, 0.82], [6.75, 0.4, 1.79], [0.68, 7.8, 7.87], [3.12, 3.19, 4.05], [0.14, 0.68, 6.43], [2.91, 5.68, 3.83], [2.98, 0.39, 3.7], [0.6, 8.98, 0.53], [3.0, 3.68, 9.9], [4.72, 1.76, 0.51], [5.42, 8.83, 3.44], [5.06, 5.74, 10.54], [8.0, 1.8, 9.83], [1.45, 8.79, 5.45], [5.97, 7.87, 8.84], [2.15, 5.72, 1.25], [1.84, 2.47, 7.55], [10.13, 0.65, 0.58], [0.56, 4.17, 3.29], [9.49, 9.31, 6.13], [8.88, 2.34, 1.8], [0.35, 2.44, 9.59], [4.28, 2.33, 6.56], [1.93, 2.44, 1.6], [10.41, 6.47, 4.92], [8.46, 10.44, 3.91], [7.82, 7.94, 3.46], [9.39, 1.98, 4.7], [1.88, 8.23, 2.69], [7.82, 6.14, 10.33], [2.33, 0.82, 9.94], [6.16, 10.47, 9.8]], "Ti": [[1.19, 0.82, 8.41], [0.33, 3.64, 7.85], [2.31, 4.32, 2.7], [7.08, 9.18, 2.23], [0.53, 9.36, 6.91], [5.88, 1.24, 6.42], [6.31, 7.59, 4.51], [4.86, 3.78, 0.21], [9.29, 5.66, 0.6], [3.67, 3.23, 8.0], [6.49, 1.2, 0.09], [8.08, 3.1, 5.26], [9.2, 0.59, 2.41], [1.15, 7.37, 1.28]]}}, "density": {"method": "The volume that VASP's r²SCAN+rVV10 gave after the learned potential's quench.", "known_error": "It was 4% from the measured density (root mean square) in 45 oxide glasses and dense films.", "g_per_cm3": 4.87}, "thermal_conductivity": {"method": "Calculated by the harmonic theory of Allen and Feldman, in r²SCAN+rVV10 without spin, by our plane-wave PAW DFT code. That relaxed the cell's atoms again at its volume, to 0.003 eV/Å, and found its force constants by perturbation theory, at 500 eV and Γ. They were interpolated to 4×4×4 wavevectors, with the long-ranged forces of the Born charges. A mode's diffusivity sums its couplings to the others by the heat flux, and we gave that sum's delta function a Gaussian's standard deviation of 1.2 meV, which is four spacings of the lower half of the modes. The modes have Bose–Einstein statistics, and the structure is frozen at every temperature. Anharmonicity, the long free paths of sound waves, any electrons' heat and a film's interfaces are left out.", "known_error": "It usually reads low, and it failed its check on films. For about 55 bulk oxide glasses at room temperature, it gave a median 0.8 of the measured value, and 0.65 to 1.1 for eight in ten. About a quarter of those were measured as diffusivities, which we multiplied by our own heat capacities. For 19 oxide and nitride films the median was 0.8 too, but that range was 0.5 to 1.6, and it predicted the changes between one laboratory's films no better than assuming none. In–Zn and In–Ga–Zn oxides read 0.45 to 0.75, and no oxide of Hf or Zr could be checked. Other temperatures are nearly unchecked, and the cold values can be much lower still, as Si₃N₄'s was at 100 K.", "at_300_k_w_per_m_k": 0.951, "along_x_y_and_z_at_300_k_w_per_m_k": [0.871, 0.959, 1.02], "by_temperature_w_per_m_k": {"100 K": 0.423, "150 K": 0.617, "200 K": 0.765, "250 K": 0.873, "300 K": 0.951, "400 K": 1.05, "500 K": 1.11, "600 K": 1.14}}, "dielectric_response": {"method": "Perturbation theory in r²SCAN+rVV10 by our DFT code, on a shifted 2×2×2 mesh, with the ions' part from the harmonic modes at Γ. One soft mode can dominate that part in a cell.", "known_error": "These weren't themselves checked against measurements. In 356 oxide cells both constants were a median 2% above those of a method in VASP, whose static constant erred by about 25% against measured oxides. That one was 1.6 to 1.8 times too high for five of nine films with much La or Zr, and only 0.4 to 0.6 of the four highest measured constants, those of Nb₂O₅, SrTa₂O₆, LaLuO₃ and a bismuth borate.", "electronic_dielectric_constant": 4.29, "static_dielectric_constant": 21.2, "mean_born_charges_e": {"Al": 3.06, "La": 4.25, "O": -2.36, "Ti": 4.46}}, "run_times": ["r²SCAN+rVV10 relaxation, perturbation theory with a field and Allen–Feldman sums in our DFT code (97 atoms): 487 s on 16 vCPUs (AMD EPYC)."]}